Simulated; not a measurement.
{"formula": "Sr2Co2O5", "space_group": "Ima2", "property": "relaxed structure and ground state", "method": {"name": "rVV10", "program": "VASP 6.6.1", "in_general": "The crystal is relaxed with density functional theory in VASP, a plane-wave PAW code, using rVV10, a nonlocal van der Waals functional, with spin. DFT starts from a learned potential's guess (PET-MAD or PET-OMat) where that lies near the starting structure, and from the starting structure too where the guess goes far. A few collinear magnetic orders are tried wherever a moment survives, and the relaxation keeps the starting symmetry unless such an order lowers it. All this is at 0 K, for perfectly ordered crystals, without zero-point energy, spin–orbit coupling or a Hubbard U. VASP gives the energies, forces and stresses, and our own optimiser moves the atoms and the cell, with the stress corrected for the finite cutoff.", "caveats": ["This functional's exchange is a GGA's, which makes a magnetic insulator's gap far too narrow, or closes it. In our test rev-vdW-DF2 gave NiCl₂ 1.0 eV, where HSE06 gave 4.2.", "The ground state's runs didn't search the filling of the open d or f shell, so a state of lower energy, perhaps with a gap, may have been missed."]}, "notes": ["This functional's exchange is a GGA's, which makes a magnetic insulator's gap far too narrow, or closes it. In our test rev-vdW-DF2 gave NiCl₂ 1.0 eV, where HSE06 gave 4.2."], "structure": {"cell": {"a": 16.363, "b": 5.462, "c": 5.383}, "sites": [["Sr", "8c", 0.1109, 0.0086, 0], ["Co", "4a", 0, 0, 0.497], ["Co", "4b", 0.25, 0.5619, 0.0364], ["O", "4b", 0.25, 0.6104, 0.3951], ["O", "8c", 0.0038, 0.7487, 0.2488], ["O", "8c", 0.143, 0.027, 0.4874]], "relaxed_in": "rVV10", "starting_structure": "a measured one from the Crystallography Open Database", "before_relaxation": {"space_group": "Ima2", "cell": {"a": 15.778, "b": 5.574, "c": 5.47}, "sites": [["Sr", "8c", 0.1116, 0.0102, 0], ["Co", "4a", 0, 0, 0.496], ["Co", "4b", 0.25, 0.563, 0.02], ["O", "4b", 0.25, 0.6284, 0.372], ["O", "8c", 0.0055, 0.7456, 0.249], ["O", "8c", 0.1425, 0.0376, 0.504]]}}, "values": {"volume_Å3_per_atom": 13.36, "density_g_per_cm3": 5.15, "formation_energy_eV_per_atom": -2.016, "band_gap_eV": 0.0, "magnetic_order": "ferrimagnetic", "net_spin_moment_μB_per_formula_unit": 1.15, "largest_atomic_spin_moment_μB": 2.44}, "measured": ["Measured at an unlisted temperature: a = 15.778 Å, b = 5.574 Å and c = 5.470 Å (Solid State Sciences 10, 1924, 2008; COD 1528661). The relaxed volume is the same. In the measured cell, the relaxed fractional coordinates put every atom within 0.16 Å of its measured place."], "notes_on_the_results": {"notes": ["Relaxed Sr₂Co₂O₅: space group Ima2, 18 atoms in the primitive cell, 13.36 Å³ per atom, 5.15 g/cm³", "Neighbours: Sr has 9 O at 2.43 to 2.97 Å. Co1 has 6 O (4 at 1.92 and 2 at 2.35 Å) [CoO₆ octahedron, uneven bonds]. Co2 has 4 O (2 at 1.84, 1 at 1.94 and 1 at 1.95 Å) [CoO₄, with angles of 100, 101, 105 and 145°]. O1 has 2 Co at 1.94 and 1.95 Å (121° apart) and 2 Sr at 2.43 Å. O2 has 2 Co at 1.92 Å (176° apart) and 4 Sr (2 at 2.62 and 2 at 2.66 Å). O3 has 2 Co at 1.84 and 2.35 Å (159° apart) and 4 Sr at 2.59 to 2.97 Å. The shortest Sr–Co distance is 3.23 Å, Co–Co 3.39 Å and Sr–Sr 3.63 Å.", "Formation energy: −2.016 eV per atom, from fcc Sr (space group Fm-3m), ferromagnetic hcp Co (space group P6_3/mmc) and O₂ molecules.", "Magnetism: ferrimagnetic, with a net moment of 1.15 μB per formula unit (μ₀M = 0.111 T). Spins are parallel out to 3.83 Å, and opposed in all of the Co1–Co2 pairs at 4.11 Å and in none of the Co2–Co2 pairs at 4.34 Å. The pairs that O bridges at over 140° are Co–O–Co at 3.83 Å (176°), all parallel; and Co–O–Co at 4.11 Å (159°), all opposed. The moments within atomic spheres, whose radii are about 0.4 of each atom's shortest bond and so grow with it, are Co1 −1.98, Co2 2.44, O1 0.33, O2 −0.15, O3 0.20 μB.", "This is the lowest state found from 11 collinear starts. On the structure relaxed from parallel spins, rougher runs with fewer k-points give the states these energies in meV per Co, by the share of pairs that are opposed: this order (none of Co2–Co2 at 3.41 Å, none of Co1–Co1 at 3.84 Å and all of Co1–Co2 at 4.09 Å), −100; all of Co2–Co2 at 3.41 Å, none of Co1–Co1 at 3.84 Å and half of Co1–Co2 at 4.09 Å, −84; none of Co2–Co2 at 3.41 Å, none of Co1–Co1 at 3.84 Å and half of Co1–Co2 at 4.09 Å, −54; all of Co2–Co2 at 3.41 Å, all of Co1–Co1 at 3.84 Å and all of Co1–Co2 at 4.09 Å, −11.6; parallel, 0. With each relaxed and with the full k-points, this state lies 99 meV per Co below parallel spins. The list leaves out further states, from −51 up.", "Band gap (rVV10): none, so it is a metal. The density of states at the Fermi level, averaged over about 0.1 eV, is 0.42 per eV per atom. Its spin polarisation is 68%, in favour of the majority spin."]}, "run_times": {"this_calculation": ["VASP, rVV10 single point, 14 runs: from 1.8 min (18 atoms, 64 k-points, light settings) to 26 min (36 atoms, 32 k-points, spin-polarised, light settings) on 32 vCPUs, summing to 2.2 h.", "The learned potential PET-OMat, finite-difference Hessian to precondition DFT's relaxation, 2 runs (18 atoms): 9 to 10 s each on 4 vCPUs (Intel Xeon).", "VASP, rVV10 relaxation, 2 runs (18 atoms, 120 k-points, spin-polarised): 15 min (4 steps) and 21 min (5 steps) on 32 vCPUs.", "VASP, rVV10 single point with band energies (18 atoms, 192 k-points, bands at 106 k-points, spin-polarised): 13 min on 32 vCPUs (AMD EPYC).", "Together these used 98 vCPU-hours."]}}